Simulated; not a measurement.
{"formula": "Ba2Au4In3Sn", "space_group": "P-4m2", "property": "Bader charges", "method": {"name": "r²SCAN, with Bader's analysis of the density", "program": "our DFT code", "known_error": "In our tests on over 100 crystals, our DFT code's and VASP's mean charges of an element differed by 0.01 e in the median, and by about 0.3 e at most, in perchlorates, where our DFT code's match a calculation with all the electrons."}, "notes": ["Sites are numbered by element in the order of the structure's list, and are given only where an element's atoms differ by 0.05 e or more.", "A Bader charge is not an oxidation state: in a salt it's usually smaller, and in an alloy it also counts how the atoms share the space.", "Our own script averages the atoms' charges, and gives any maximum of the density on a bond between two like atoms of a non-metal or metalloid to those atoms.", "Electrons between the atoms, as in an electride, count as an atom's unless the density has a maximum there.", "The values leave out spin–orbit coupling."], "structure": {"cell": {"a": 4.907, "c": 10.967}, "sites": [["Ba", "2g", 0, 0.5, 0.245], ["Au", "1a", 0, 0, 0], ["Au", "1b", 0.5, 0.5, 0], ["Au", "2g", 0, 0.5, 0.6294], ["In", "1c", 0.5, 0.5, 0.5], ["In", "2g", 0, 0.5, 0.8815], ["Sn", "1d", 0, 0, 0.5]], "relaxed_in": "r²SCAN", "starting_structure": "a calculated one from the Alexandria database"}, "values": {"mean_charges_e": {"Ba": 1.33, "Au": -1.03, "In": 0.41, "Sn": 0.22}, "charges_of_unlike_sites_e": {"Au1": -0.91, "Au2": -0.91, "Au3": -1.14, "In1": 0.36, "In2": 0.43}, "mean_basin_volumes_Å3": {"Ba": 27.5, "Au": 29.1, "In": 22.4, "Sn": 25.5}}, "ground_state": {"method": "r²SCAN", "program": "our DFT code", "energy_above_hull_meV_per_atom": 14, "magnetic_order": "none"}, "run_times": {"this_property": ["Our DFT code, r²SCAN single point with Bader charges (10 atoms, 384 k-points): 50 s on 4 vCPUs (AMD EPYC)."]}}